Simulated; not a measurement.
{"formula": "LiPuAs2", "space_group": "Pm", "property": "band gap", "method": {"name": "HSE06, without phonons or spin–orbit coupling", "program": "dft", "known_error": "In our tests HSE06 closed several narrow gaps, of up to 0.3 eV, and an optical one of 0.75 eV. A zero can also be false where the real crystal has a lower symmetry."}, "notes": ["The remaining notes are on the crystal's structure and ground state.", "A partly filled 5f shell has several states in r²SCAN, and a calculation can end in one that is up to 0.1 eV per atom above the lowest, with another gap and another ranking of the magnetic orders. In our tests, r²SCAN's volumes for metals with moments on plutonium ran from 6% too small to 10% too large. An order of the 5f electrons can distort a crystal far more here than it really does: in our tests it strained a cubic one by 3.5%.", "The ground state's moments on plutonium are the spins alone, without the orbital moments that spin–orbit coupling brings. The real moments on plutonium, and their order, may be quite different, and in many such metals they vanish.", "DFT can miss strong correlation in the 5f bands of plutonium, so the real states at the Fermi level may be quite different.", "r²SCAN can give a metal moments that are too large, or that the real one lacks, and can choose the wrong order."], "caution": "Some of these results are doubtful; see the notes after them.", "structure": {"cell": {"a": 7.91, "b": 3.943, "c": 10.466, "beta": 90.74}, "sites": [["Li", "1a", 0, 0, 0], ["Li", "1a", 0.4985, 0, 0.0006], ["Li", "1b", 0.2486, 0.5, 0.9994], ["Li", "1b", 0.7491, 0.5, 0.0008], ["Pu", "1a", 0.2554, 0, 0.2717], ["Pu", "1a", 0.7552, 0, 0.272], ["Pu", "1b", 0.4969, 0.5, 0.7287], ["Pu", "1b", 0.9948, 0.5, 0.7279], ["As", "1a", 0.0193, 0, 0.4978], ["As", "1a", 0.2463, 0, 0.8366], ["As", "1a", 0.5181, 0, 0.4986], ["As", "1a", 0.7454, 0, 0.8386], ["As", "1b", 0.0014, 0.5, 0.1638], ["As", "1b", 0.2309, 0.5, 0.5018], ["As", "1b", 0.5012, 0.5, 0.1633], ["As", "1b", 0.7303, 0.5, 0.502]], "relaxed_in": "r²SCAN", "starting_structure": "a calculated one from the Alexandria database"}, "values": {"band_gap_eV": 0.0}, "ground_state": {"method": "r²SCAN", "program": "dft", "energy_above_hull_meV_per_atom": 0, "band_gap_eV": 0.0, "band_gap_with_spin_orbit_eV": 0.0, "magnetic_order": "ferrimagnetic", "kind_of_order_is_decided_in_this_method": false}, "notes_on_the_results": {"notes": ["The valence and conduction bands overlap, by at least 0.10 eV.", "Neither spin has a gap at the Fermi level in HSE06.", "HSE06's state is the lower of two that were found with the d or f orbitals filled differently, by 5 meV per atom.", "The remaining notes are on the crystal's structure and ground state.", "The crystal's structure is within 0.1 Å of space group P2_1/m.", "The crystal's relaxation began in space group P4/nmm with 8 atoms in the primitive cell, and didn't keep that symmetry.", "The magnetic order is undecided, since the lowest states are too close to rank with confidence. Its opposed Pu moments are equal, as in an antiferromagnet, and it counts as ferrimagnetic only because no symmetry relates their sites.", "Against the structure on which the magnetic orders were first compared, the lowest one's relaxation strains the crystal by up to 1.7% and shifts atoms by up to 0.16 Å.", "The ground state's bands, in r²SCAN, touch or overlap only slightly, and that functional can close a real gap.", "Spin–orbit coupling takes the ground state's density of states at the Fermi level from 0.13 to 0.39 per eV per atom."]}, "run_times": {"this_property": ["HSE06 single point with band energies (16 atoms, 48 k-points, bands at 10 k-points, spin-polarised): 64 min on 16 vCPUs (AMD EPYC).", "HSE06 single point with band energies (16 atoms, 48 k-points, bands at 10 k-points, spin-polarised): 18 min on 32 vCPUs (AMD EPYC).", "PBEsol+U single point, 3 runs (16 atoms, 8 k-points, spin-polarised): 23 s to 2.2 min each on 4 vCPUs, summing to 4.0 min.", "PBEsol+U search for the lowest filling of the orbitals (16 atoms, 8 k-points, spin-polarised, light settings): 14 min on 4 vCPUs (Intel Xeon Platinum 8259CL).", "Together these used 28 vCPU-hours."]}}